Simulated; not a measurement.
{"formula": "Cu3PS4", "space_group": "Pmn2_1", "property": "Bader charges", "method": {"name": "r²SCAN, with Bader's analysis of the density", "program": "our DFT code", "known_error": "In our tests on over 100 crystals, our DFT code's and VASP's mean charges of an element differed by 0.01 e in the median, and by about 0.3 e at most, in perchlorates, where our DFT code's match a calculation with all the electrons."}, "notes": ["A Bader charge is not an oxidation state: in a salt it's usually smaller, and in an alloy it also counts how the atoms share the space.", "Our own script averages the atoms' charges, and gives any maximum of the density on a bond between two like atoms of a non-metal or metalloid to those atoms.", "The remaining notes are on the crystal's structure and ground state.", "r²SCAN puts Cu's and Ag's filled d levels too high, so such a compound's gap is typically 0.6 to 1.1 eV too narrow, and can close."], "values": {"mean_charges_e": {"Cu": 0.56, "P": 1.23, "S": -0.73}, "mean_basin_volumes_Å3": {"Cu": 13.3, "P": 11.5, "S": 21.4}}, "structure": {"cell": {"a": 7.219, "b": 6.291, "c": 6.039}, "sites": [["Cu", "2a", 0, 0.1514, 0], ["Cu", "4b", 0.247, 0.3248, 0.4923], ["P", "2a", 0, 0.8256, 0.5026], ["S", "2a", 0, 0.1355, 0.6231], ["S", "2a", 0, 0.8213, 0.1581], ["S", "4b", 0.2372, 0.668, 0.6182]], "relaxed_in": "r²SCAN", "starting_structure": "a measured one from the Crystallography Open Database"}, "ground_state": {"method": "r²SCAN", "program": "our DFT code", "energy_above_hull_meV_per_atom": 0, "magnetic_order": "none"}, "run_times": {"this_property": ["Our DFT code, r²SCAN single point with Bader charges (16 atoms, 150 k-points): 29 s on 4 vCPUs (AMD EPYC)."]}}